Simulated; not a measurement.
{"material": "amorphous Sn₅₈In₂₄Mg₁₈ oxide", "nominal_atomic_percent": {"In": 8.89, "Mg": 6.67, "O": 62.96, "Sn": 21.48}, "how_its_cells_were_made": "The learned potential PET-MAD-S 1.6 cooled 6 melts of about 99 atoms (starting temperature 3400 to 3800 K) at 75 to 250 K/ps, with its pressure corrected to DFT's, to 45% of their starting temperature, and then to 300 K in a few ps. VASP, in r²SCAN+rVV10 without spin, then relaxed each glass's atoms and volume at 0 K. Springs kept the hot anions from pairing. So fast a quench leaves more disorder than a real glass has, and the composition may really crystallise or unmix.", "cells": 6, "density": {"method": "The volume that VASP's r²SCAN+rVV10 gave after the learned potential's quench.", "known_error": "It was 4% from the measured density (root mean square) in 45 oxide glasses and dense films.", "g_per_cm3": 6.27}, "thermal_conductivity": {"method": "Calculated by the harmonic theory of Allen and Feldman, in r²SCAN+rVV10 without spin, by our plane-wave PAW DFT code. That relaxed each cell's atoms again at its volume, to 0.003 eV/Å, and found its force constants by perturbation theory, at 500 eV and Γ. They were interpolated to 4×4×4 wavevectors, with the long-ranged forces of the Born charges. A mode's diffusivity sums its couplings to the others by the heat flux, and we gave that sum's delta function a Gaussian's standard deviation of 1.1 to 1.2 meV, which is four spacings of the lower half of the modes. The modes have Bose–Einstein statistics, and the structure is frozen at every temperature. Anharmonicity, the long free paths of sound waves, any electrons' heat and a film's interfaces are left out.", "known_error": "It usually reads low, and it failed its check on films. For about 55 bulk oxide glasses at room temperature, it gave a median 0.8 of the measured value, and 0.65 to 1.1 for eight in ten. About a quarter of those were measured as diffusivities, which we multiplied by our own heat capacities. For 19 oxide and nitride films the median was 0.8 too, but that range was 0.5 to 1.6, and it predicted the changes between one laboratory's films no better than assuming none. In–Zn and In–Ga–Zn oxides read 0.45 to 0.75, and no oxide of Hf or Zr could be checked. Other temperatures are nearly unchecked, and the cold values can be much lower still, as Si₃N₄'s was at 100 K.", "numerical_tests": "In tests on three to fourteen oxide cells each, other k-points, a higher cutoff or HSE06 moved the value at 300 K by under 2%. Twice the atoms moved Al₂O₃'s by 2%, and SiO₂'s by −1 ± 8%. VASP's force constants, with our own sum, agreed within 3% in two cells.", "at_300_k_w_per_m_k": 0.841, "its_standard_error_over_the_cells": 0.02, "by_cell_at_300_k_w_per_m_k": {"1": 0.837, "2": 0.916, "3": 0.806, "4": 0.858, "5": 0.833, "6": 0.799}, "thermal_diffusivity_at_300_k_mm2_per_s": 0.335, "by_temperature_w_per_m_k": {"100 K": 0.441, "150 K": 0.599, "200 K": 0.71, "250 K": 0.787, "300 K": 0.841, "400 K": 0.907, "500 K": 0.943, "600 K": 0.965}}, "minimum_thermal_conductivity": {"method": "Cahill and Pohl's formula, for comparison, with the speeds of sound from Voigt's averages of VASP's r²SCAN+rVV10 elastic constants. For those a learned potential proposed how the ions follow a strain.", "known_error": "For about 75 oxides and nitrides, the value at 300 K was a median 1.0 times the measured one, and 0.7 to 1.6 for eight in ten. Such cells' Young's moduli average about a fifth under the measured ones, so the speeds are probably a tenth low.", "longitudinal_and_transverse_speeds_km_per_s": [5.41, 2.76], "at_300_k_w_per_m_k": 0.99, "at_high_temperature_w_per_m_k": 1.1}, "thermodynamics": {"method": "Our harmonic sums over the same r²SCAN+rVV10 modes of our DFT code, at constant volume.", "known_error": "They weren't checked against measurements. They leave out anharmonicity, expansion, the glass transition and the configurational entropy.", "heat_capacity_j_per_g_k": {"100 K": 0.163, "150 K": 0.248, "200 K": 0.315, "250 K": 0.365, "300 K": 0.401, "400 K": 0.446, "500 K": 0.472, "600 K": 0.487}, "vibrational_entropy_at_300_k_j_per_k_and_mole_of_atoms": 19.7, "zero_point_energy_mev_per_atom": 67.4}, "vibrations": {"method": "Our sums over the same harmonic r²SCAN+rVV10 modes and Allen–Feldman diffusivities of our DFT code, with the cells pooled. A participation ratio is 1 where all atoms share a mode's energy equally.", "known_error": "They weren't checked against measurements. In four cells of various glasses, VASP's wavenumbers agreed within about 5 cm⁻¹ (root mean square). So small a cell describes the lowest band poorly, and overstates a localised mode's participation ratio.", "columns": ["per cent of the modes", "their mean diffusivity in mm²/s", "per cent of the conductivity at 300 K", "their mean participation ratio at Γ", "per cent of the infrared intensity at Γ, by the Born charges of every cell"], "by_wavenumber_per_cm": {"0 to 50": [1.3, 1.08, 5.7, 0.12, 0.3], "50 to 100": [6.9, 0.543, 14.4, 0.25, 1.1], "100 to 150": [9.8, 0.445, 16.6, 0.29, 1.9], "150 to 200": [9.3, 0.405, 14.0, 0.36, 3.9], "200 to 250": [9.0, 0.332, 10.7, 0.38, 6.6], "250 to 300": [8.0, 0.27, 7.3, 0.38, 8.2], "300 to 350": [7.2, 0.237, 5.5, 0.34, 9.3], "350 to 400": [6.8, 0.24, 4.9, 0.31, 12.3], "400 to 450": [6.6, 0.243, 4.5, 0.3, 10.8], "450 to 500": [7.0, 0.266, 4.8, 0.3, 12.7], "500 to 550": [6.2, 0.261, 3.8, 0.29, 10.8], "550 to 600": [5.9, 0.238, 3.0, 0.26, 8.0], "600 to 650": [5.4, 0.212, 2.3, 0.21, 5.5], "650 to 700": [4.6, 0.182, 1.5, 0.18, 4.1], "700 to 750": [3.9, 0.122, 0.7, 0.11, 2.9], "750 to 800": [1.7, 0.056, 0.1, 0.05, 1.1], "800 to 850": [0.4, 0.023, 0.0, 0.02, 0.5], "850 to 900": [0.1, 0.009, 0.0, 0.01, 0.1]}}, "dielectric_response": {"method": "Perturbation theory in r²SCAN+rVV10 by our DFT code, on a shifted 2×2×2 mesh, with the ions' part from the harmonic modes at Γ. One soft mode can dominate that part in a cell, so these are medians over every cell.", "known_error": "These weren't themselves checked against measurements. In 356 oxide cells both constants were a median 2% above those of a method in VASP, whose static constant erred by about 25% against measured oxides. That one was 1.6 to 1.8 times too high for five of nine films with much La or Zr, and only 0.4 to 0.6 of the four highest measured constants, those of Nb₂O₅, SrTa₂O₆, LaLuO₃ and a bismuth borate.", "electronic_dielectric_constant": 4.14, "static_dielectric_constant": 14.7, "mean_born_charges_e": {"In": 3.29, "Mg": 2.14, "O": -2.06, "Sn": 4.03}}, "notes_on_the_results": {"remarks": ["1 of the 6 melts showed Bragg peaks at first, and ended amorphous only when cooled again, faster."]}, "run_times": ["r²SCAN+rVV10 relaxation, perturbation theory with a field and Allen–Feldman sums in our DFT code, 6 runs (97 to 100 atoms): 546 to 869 s each on 16 vCPUs (AMD EPYC)."]}